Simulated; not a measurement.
{"formula": "Cs2CdFe(CN)6", "space_group": "Fm-3m", "property": "electronic permittivity and Born charges", "method": {"name": "HSE06 perturbation theory, with the ions held, on the structure from r²SCAN", "program": "dft", "known_error": "In our tests of HSE06 on 19 crystals without moments, the electronic permittivity was typically 2% from the measured one, and at worst 35% too low."}, "notes": ["The indices and the reflectance, at normal incidence, hold well below the gap and above the vibrations, and the polarisability is by Clausius and Mossotti's relation.", "Tensors have x along a and y in the plane of a and b, and a Born tensor is that of the atom at its site's listed position, with a row for each direction of the field.", "The remaining notes are on the crystal's structure and ground state.", "The gap in r²SCAN is typically 20 to 30% too narrow, by our tests."], "caution": "Some of these results are doubtful; see the notes after them.", "structure": {"cell": {"a": 10.711}, "sites": [["Cs", "8c", 0.25, 0.25, 0.25], ["Cd", "4a", 0, 0, 0], ["Fe", "4b", 0.5, 0.5, 0.5], ["C", "24e", 0.325, 0, 0], ["N", "24e", 0.216, 0, 0]], "relaxed_in": "r²SCAN", "starting_structure": "a calculated one from the Materials Project"}, "values": {"electronic_permittivity": 2.69, "refractive_index": 1.64, "principal_refractive_indices": [1.641, 1.641, 1.641], "birefringence": 0.0, "reflectance_below_the_gap": 0.059, "electronic_polarisability_Å3_per_formula_unit": 26.5, "electronic_permittivity_tensor": [[2.69, 0, 0], [0, 2.69, 0], [0, 0, 2.69]], "born_charges_e": [{"site": "Cs", "mean": 1.28}, {"site": "Cd", "mean": 3.0}, {"site": "Fe", "mean": -2.27}, {"site": "C", "mean": 0.77, "tensor": [[1.89, 0, 0], [0, 0.22, 0], [0, 0, 0.22]]}, {"site": "N", "mean": -1.32, "tensor": [[-2.45, 0, 0], [0, -0.76, 0], [0, 0, -0.76]]}]}, "ground_state": {"method": "r²SCAN", "program": "dft", "energy_above_hull_meV_per_atom": 12, "magnetic_order": "none"}, "notes_on_the_results": {"notes": ["The structure's stability wasn't tested in HSE06. In r²SCAN a vibration at Γ is imaginary, at 57i cm⁻¹."]}, "run_times": {"this_property": ["HSE06 single point (16 atoms, 2×2×2 k-mesh): 8 s on 16 vCPUs (AMD EPYC).", "HSE06 DFPT permittivity and Born charges with their ground state (16 atoms, 2×2×2 k-mesh, further k-points of its own for the field's response): 24 s on 16 vCPUs (AMD EPYC).", "Together these used 8.5 vCPU-minutes."]}}